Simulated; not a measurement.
{"formula": "TiO2", "space_group": "I4_1/amd", "property": "elastic stiffness", "method": {"name": "r²SCAN, from the stresses under strains of about 1% with the atoms relaxed, at 0 K", "program": "dft", "known_error": "In our tests of r²SCAN on semiconductors and insulators without moments, the bulk modulus was typically 6% from the measured one (167 crystals), and the shear modulus 4%, mostly too high (57)."}, "notes": ["The constants are the independent ones, in Voigt's notation, with x along a and y in the plane of a and b.", "The first three moduli are a polycrystal's, as Hill's means of Reuss's and Voigt's bounds, and they give the sound speeds and the Debye temperature. The hydrostatic bulk modulus is a single crystal's, in the limit of zero pressure. The minimum conductivity is Cahill's estimate of what vibrations alone would carry in the same solid fully disordered, at high temperature, and isn't the crystal's.", "An elastically stable crystal can still have unstable vibrations.", "The remaining notes are on the crystal's structure and ground state.", "The gap in r²SCAN is typically 20 to 30% too narrow, by our tests."], "structure": {"origin_choice": 2, "cell": {"a": 3.778, "c": 9.584}, "sites": [["Ti", "4a", 0, 0.75, 0.125], ["O", "8e", 0, 0.25, 0.0823]], "relaxed_in": "r²SCAN", "starting_structure": "a measured one from the Crystallography Open Database"}, "values": {"bulk_modulus_GPa": 199, "shear_modulus_GPa": 61.8, "young_modulus_GPa": 168, "poisson_ratio": 0.36, "elastically_stable": true, "elastic_constants_GPa": {"C11": 364, "C12": 159, "C13": 153, "C33": 209, "C44": 50.3, "C66": 64.8}, "density_g_per_cm3": 3.88, "hydrostatic_bulk_modulus_GPa": 190, "bulk_modulus_bounds_GPa": [190, 207], "shear_modulus_bounds_GPa": [58.9, 64.6], "universal_anisotropy_index": 0.57, "bulk_over_shear_modulus": 3.22, "young_moduli_along_x_y_z_GPa": [243, 243, 120], "linear_compressibilities_along_x_y_z_per_TPa": [0.9, 0.9, 3.46], "longitudinal_sound_speed_km_per_s": 8.51, "transverse_sound_speed_km_per_s": 3.99, "mean_sound_speed_km_per_s": 4.49, "debye_temperature_K": 594, "minimum_lattice_thermal_conductivity_W_per_m_K": 1.8}, "measured": ["The measured bulk modulus is 179 GPa, at room temperature, by x-ray diffraction under pressure, on a single crystal (Arlt et al., Physical Review B, 2000).", "The measured hardness is 6.11 GPa, the highest Vickers hardness found, under 0.98 N, by microindentation, on grains of the natural mineral (Young, thesis, 1961).", "Crystals usually soften as they warm, so a modulus that is measured at room temperature tends to lie below the true one at 0 K.", "A hardness depends on the load, and on the sample's defects and grain size.", "Measured on TiO2 (rutile, P42/mnm): Debye temperature 760 K.", "Measured on TiO2 (rutile, P42/mnm): Debye temperature 778 K (295 K, calorimetric, specific heat).", "Measured on TiO2 (tetragonal): Debye temperature 758 K (4 K).", "Measured on TiO2 (rutile, P42/mnm): Poisson's ratio 0.27.", "Measured on TiO2 (phase not stated): Poisson's ratio 0.28 (polycrystal, 298 K).", "Measured on TiO2 (tetragonal): Poisson's ratio 0.268 (293 K, polycrystal average from single-crystal data).", "Measured on TiO2 (phase not stated): Young's modulus 276 GPa.", "Measured on TiO2 (P42/mnm): Young's modulus 284.2 GPa (density 4250 kg/m3, read from graph).", "Measured on TiO2 (tetragonal): Young's modulus 280 GPa.", "Measured: bulk modulus 179 GPa (anatase, K' refined as 4.5, high-pressure X-ray diffraction).", "Measured: bulk modulus 179 GPa (anatase, single crystal, 298 K, high-pressure single-crystal X-ray diffraction).", "Measured: bulk modulus 178 GPa (powder, high-pressure X-ray diffraction).", "Measured: density 3.9 g/cm³ (anatase, theoretical density).", "Measured: density 3.877 g/cm³ (anatase).", "Measured on TiO2 (rutile, P42/mnm): longitudinal speed of sound 9.27 km/s (polycrystal).", "Measured on TiO2 (P42/mnm): longitudinal speed of sound 9.26 km/s (Voigt-Reuss-Hill average of measured elastic constants).", "Measured on TiO2 (phase not stated): shear modulus 111 GPa.", "Measured on TiO2 (phase not stated): shear modulus 112 GPa (298 K, isotropic average from single-crystal elastic constants).", "Measured on TiO2 (rutile, P42/mnm): shear modulus 112.4 GPa (298 K, isotropic average).", "Measured on TiO2 (rutile, P42/mnm): transverse speed of sound 5.14 km/s (polycrystal).", "Measured on TiO2 (phase not stated): transverse speed of sound 5.13 km/s (298 K).", "Measured on TiO2 (rutile, P42/mnm): transverse speed of sound 5.4 km/s (single crystal)."], "ground_state": {"method": "r²SCAN", "program": "dft", "energy_above_hull_meV_per_atom": 0, "magnetic_order": "none"}, "run_times": {"this_property": ["r²SCAN relaxation in a fixed cell for the elastic constants, 5 runs (6 atoms, 243 k-points): from 6 s (1 step) to 26 s (6 steps) on 4 vCPUs, summing to 87 s."]}}